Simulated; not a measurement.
{"title": "On fluorinated α-Al₂O₃(0001), with 10.2 F per nm², one Al atom takes 2 Me₂amd in exchange for the surface's halide", "sort": "ligand exchange", "process": "A model of a step in thermal atomic layer etching. Materials and reagents are varied systematically, so this pair needn't be a known or workable etch.", "surface": "fluorinated α-Al₂O₃(0001), with 10.2 F per nm². The reacting atom is one of the top Al atoms, chosen for its bonds to F. As prepared it has 2 O and 2 F as neighbours, of which 1 F is terminal. But the starting surface here is a rebuilt form that a search found, 0.97 eV below the prepared one in r²SCAN+rVV10, in which the Al atom has moved 5.5 Å and has 3 F and 3 O as neighbours.", "notation": "Each energy is that of its equation's right side less the left, so it's negative where energy is released. What isn't in square brackets is a gas. Me₂amd is N,N'-dimethylacetamidinate.", "series": [{"series": "On fluorides and fluorinated surfaces, a metal atom takes 2 Me₂amd in exchange for the surface's halide", "what_changes": "the surface", "here": "fluorinated α-Al₂O₃(0001), with 10.2 F per nm²"}, {"series": "On surfaces of Al₂O₃ that end in a halide, a metal atom takes 2 Me₂amd in exchange for the surface's halide", "what_changes": "the face or the site", "here": "fluorinated α-Al₂O₃(0001), with 10.2 F per nm²"}, {"series": "On fluorinated α-Al₂O₃(0001), with 10.2 F per nm², one Al atom takes 2 of an anionic ligand in exchange for the surface's halide", "what_changes": "the ligand", "here": "Me₂amd"}, {"series": "On fluorinated α-Al₂O₃(0001), with 10.2 F per nm², one Al atom takes one Me₂amd after another", "what_changes": "their number", "here": 2}], "method": {"slab": "The slab was cut from the bulk crystal, with 4 Al–O₃–Al layers, of which the lowest is held. Some of the top layer's O were each exchanged for two F, at places that were sought with the learned potential PET-MAD and ranked in r²SCAN+rVV10. Its back has the same ending, which is held too. For this record DFT relaxed all but the 42 held atoms of the slab's 154 (Al₅₆O₇₀F₂₈), in a periodic cell of 12.58 by 12.58 Å at 120° (1.37 nm²) that is 30 Å high.", "dft": "Plane-wave PAW DFT in our DFT code, with a cutoff of 570 eV (around which the plane waves fade out), the Γ point alone, Gaussian smearing of 0.02 eV and a dipole correction. Each gas is one molecule in a box, at the same cutoff. Structures were converged on r²SCAN+rVV10's own forces, to 0.03 eV/Å unless a doubt says otherwise, by our optimiser, in which a learned potential only chooses the next point. Each energy is then a single point with a search for lower electronic states, magnetic ones included. The values in HSE06-D3(BJ), rev-vdW-DF2, RPBE and ωB97M-V are such single points on r²SCAN+rVV10's structures, and not those methods' own minima or saddles. RPBE has no dispersion term, so can put a state that dispersion binds, as it does a large adsorbed molecule, far too high.", "search": "Each changed surface was searched with the potential PET-MAD-S 1.6, learned from r²SCAN without spin, with D3(BJ) added, in 432 to 672 relaxations from random starts, short hot dynamics, ligands placed anew and hops of anions. Only forms in which every ligand is whole and bonded to the reacting atom, and no other metal atom has moved by over 1.6 Å, were counted. Those counts include a deeper search, from new starts and with more moves of anions, for the starting surface, the surface with 1 Me₂amd on its Al atom and 1 F fewer, the surface with 2 Me₂amd on its Al atom and 2 F fewer and the surface without its Al atom and 3 F. The prepared surface stays the start unless DFT puts another form over 0.1 eV lower. A further search began from a form of the state before that DFT had relaxed. The vacancy was also searched without the limit on moves, which found nothing over 0.1 eV below the given form. More starts were then made from these states' forms and their relatives' (with other ligands, or more or fewer, on this slab or a like one), and most were first relaxed and ranked with a second learned potential. Such a start led DFT to the given form of [the starting surface] and [the surface without its Al atom and 3 F]. This record's counts and times leave out that ranking, and the starts that weren't kept. Molecules' shapes and spins were searched with the learned potential OrbMol-v2. DFT relaxed the lowest one or few of each, and its own lowest is given. A lower form may exist."}, "known_errors": ["This sort missed our check against the temperatures at which chlorosilanes and TiCl₄ begin to etch fluoride powders, which tests only an order. Over 17 cases, the energy of an atom's whole removal from one flat face in r²SCAN+rVV10 put 28 of 38 like pairs (74%) in the measured order, where the mark was 75% and chance gives 50%. Those cases rest on seven slabs, and no other ligand or sort of surface was tested.", "A search with twice the effort and another seed led DFT to a form of one of the changed surfaces over 0.1 eV lower in 11 of 46 repeated cases (by up to 1.33 eV). Those repeats were made without any deeper search. On halides, slabs with 1.5 to 2.1 times the atoms changed 12 cases' energies by 0.076 eV on average (2.1% of their mean size), and by at most 0.22. VASP, on the same structures and where it found the same total moments, changed 26 cases' energies by 0.035 eV on average (1.3% of their mean size), and by at most 0.18. A finer k-mesh changed 24 cases' energies by 0.007 eV on average (0.2% of their mean size), and by at most 0.08.", "With two or more ligands on the atom, one search alone can miss a far lower form. ", "Molecules and crystals passed our check of the changes between like cases, against measured or tabulated enthalpies, which include the vibrations that these energies lack. r²SCAN+rVV10's mean errors, with their shares of the enthalpies' mean size, were 0.17 eV (5%) for 19 sublimations of halides, 0.10 eV (9%) for 13 gaseous dimers and adducts, 0.31 eV (33%) for 9 gas reactions that each exchange two to four F for Cl (half of it from InF₃ alone) and 0.33 eV (35%) for 4 reactions that form gaseous acetylacetonates. In the first two groups its values mostly lie above the enthalpies. On r²SCAN+rVV10's structures the four shares were 4, 8, 50 and 52% in HSE06-D3(BJ); 11, 10, 39 and 46% in rev-vdW-DF2; 43, 42, 41 and 53% in RPBE; 4, 5, 35 and 24% in ωB97M-V.", "Energies are electronic ones, extrapolated to no smearing, with no zero-point, thermal or entropy terms and no spin–orbit coupling. They hold for this slab and coverage, and the slab's size wasn't varied for this case.", "These are differences between minima. No barrier was calculated, nor any decomposition of the ligands, and each gas is the one written molecule, though some would condense or form larger ones."], "values": [{"quantity": "energy to take up the last ligand from its acid", "definition": "[the surface with 1 Me₂amd on its Al atom and 1 F fewer] + H(Me₂amd) → [the surface with 2 Me₂amd on its Al atom and 2 F fewer] + HF", "eV": {"r²SCAN+rVV10": 0.09, "HSE06-D3(BJ)": -0.1, "rev-vdW-DF2": 0.08, "RPBE": 1.24, "ωB97M-V": -0.12}, "agreement": "The 4 methods with dispersion disagree on the sign, and span 0.21 eV. RPBE, without dispersion, has the same sign as r²SCAN+rVV10."}, {"quantity": "energy for the atom to leave with its ligands", "definition": "[the surface with 2 Me₂amd on its Al atom and 2 F fewer] → [the surface without its Al atom and 3 F] + AlF(Me₂amd)₂", "eV": {"r²SCAN+rVV10": 5.9, "HSE06-D3(BJ)": 5.93, "rev-vdW-DF2": 5.29, "RPBE": 2.71, "ωB97M-V": 6.03}, "agreement": "The 4 methods with dispersion agree on the sign, and span 0.74 eV, or 13% of r²SCAN+rVV10's value. RPBE, without dispersion, has the same sign as r²SCAN+rVV10."}, {"quantity": "energy for the atom to leave as its plain halide", "definition": "[the starting surface] → [the surface without its Al atom and 3 F] + AlF₃", "eV": {"r²SCAN+rVV10": 4.46, "HSE06-D3(BJ)": 4.29, "rev-vdW-DF2": 3.89, "RPBE": 2.86, "ωB97M-V": 4.3}, "agreement": "The 4 methods with dispersion agree on the sign, and span 0.57 eV, or 13% of r²SCAN+rVV10's value. RPBE, without dispersion, has the same sign as r²SCAN+rVV10."}, {"quantity": "energy of the whole removal from this site", "definition": "[the starting surface] + 2 H(Me₂amd) → [the surface without its Al atom and 3 F] + AlF(Me₂amd)₂ + 2 HF", "eV": {"r²SCAN+rVV10": 4.65, "HSE06-D3(BJ)": 4.36, "rev-vdW-DF2": 4.13, "RPBE": 3.39, "ωB97M-V": 4.52}, "agreement": "The 4 methods with dispersion agree on the sign, and span 0.52 eV, or 11% of r²SCAN+rVV10's value. RPBE, without dispersion, has the same sign as r²SCAN+rVV10."}], "states": {"about": "All of these are r²SCAN+rVV10's, unless a key names another method. An atom's number is its place in the cell, and a bonded neighbour is any atom within about 1.3 times the sum of the covalent radii. A slab's gap and edges are those of the whole thin slab at its k-points, surface states and underside included, so they aren't the material's own. Where a molecule has no bound empty level, its LUMO is a state of its box. The dipole is the whole cell's, and is positive where its positive end is on top. Numbers differ from state to state. Positions are those of the reacting atom, its ligands and their bonded neighbours, or of the atoms around a vacancy, with the vacuum along +z.", "each": [{"state": "the starting surface", "formula": "Al₅₆O₇₀F₂₈", "other_starts_relaxed_by_dft_lie_higher_by_eV": [0.2, 0.27, 0.4, 0.97], "bonded_neighbours_Å": {"Al144": "F136 1.73, F149 1.85, F150 1.91, O127 1.89, O125 1.92, O121 1.93"}, "bonds_that_tie_it_to_the_surface_Å": {"Al144": [1.73, 1.85, 1.89, 1.91, 1.92, 1.93]}, "bader_charges_e": {"Al144": 2.62}, "gap_eV": {"r²SCAN+rVV10": 5.84, "HSE06-D3(BJ)": 6.89}, "band_edges_from_the_vacuum_eV": {"r²SCAN+rVV10": {"highest_filled": -8.89, "lowest_empty": -3.05}, "HSE06-D3(BJ)": {"highest_filled": -9.8, "lowest_empty": -2.9}}, "dipole_e_Å": 0.89, "positions_Å": "O121 10.51 3.51 14.92; O125 9.64 1.13 14.73; O127 12.09 1.51 14.76; F136 9.49 2.67 16.96; Al144 10.77 1.96 16.04; F149 10.54 0.27 16.77; F150 12.40 2.51 16.88"}, {"state": "the surface with 1 Me₂amd on its Al atom and 1 F fewer", "formula": "Al₅₆C₄H₉N₂O₇₀F₂₇", "other_starts_relaxed_by_dft_lie_higher_by_eV": [0.28, 0.45, 0.57, 0.59, 1.85, 1.9, 1.9, 2.24], "bonded_neighbours_Å": {"Al144": "F136 1.78, F151 1.93, O127 1.87, O121 1.95, O125 2.02, N154 1.93"}, "bonds_that_tie_it_to_the_surface_Å": {"Al144": [1.78, 1.87, 1.93, 1.95, 2.02]}, "ligands'_bonds_to_metal_atoms_Å": ["Me₂amd: N154–Al144 1.93, N158–Al145 1.82"], "rise_from_its_starting_place_Å": 0.09, "bader_charges_e": {"Al144": 2.6, "N154": -1.47, "N158": -1.53, "sum over the ligands": -0.76}, "gap_eV": {"r²SCAN+rVV10": 4.74, "HSE06-D3(BJ)": 5.75}, "dipole_e_Å": 1.98}, {"state": "the surface with 2 Me₂amd on its Al atom and 2 F fewer", "formula": "Al₅₆C₈H₁₈N₄O₇₀F₂₆", "other_starts_relaxed_by_dft_lie_higher_by_eV": [0.0, 0.08, 0.36, 0.47, 0.92, 1.29], "bonded_neighbours_Å": {"Al144": "F136 1.80, O127 1.86, O121 1.96, O125 2.06, N168 1.97, N157 2.01"}, "bonds_that_tie_it_to_the_surface_Å": {"Al144": [1.8, 1.86, 1.96, 2.06]}, "ligands'_bonds_to_metal_atoms_Å": ["Me₂amd: N153–Al143 2.04, N157–Al143 2.06, N157–Al144 2.01", "Me₂amd: N168–Al144 1.97, N172–Al145 1.82"], "rise_from_its_starting_place_Å": 0.13, "bader_charges_e": {"Al144": 2.58, "N153": -1.43, "N157": -1.5, "N168": -1.45, "N172": -1.52, "sum over the ligands": -1.57}, "gap_eV": {"r²SCAN+rVV10": 4.4, "HSE06-D3(BJ)": 5.46}, "band_edges_from_the_vacuum_eV": {"r²SCAN+rVV10": {"highest_filled": -5.88, "lowest_empty": -1.48}, "HSE06-D3(BJ)": {"highest_filled": -6.48, "lowest_empty": -1.03}}, "dipole_e_Å": 2.64, "positions_Å": "O121 10.52 3.51 14.92; O125 9.67 1.15 14.78; O127 12.18 1.48 14.95; F136 9.38 2.67 16.91; Al143 9.76 -0.54 15.48; Al144 10.89 2.05 16.17; Al145 13.82 1.34 15.65; N153 8.57 -0.26 17.11; C154 7.18 -0.34 17.53; C155 9.49 0.24 17.83; C156 9.37 0.75 19.23; N157 10.70 0.29 17.12; C158 11.77 -0.43 17.84; H159 6.63 0.52 17.13; H160 6.74 -1.25 17.13; H161 7.09 -0.35 18.62; H162 9.20 -0.07 19.93; H163 10.27 1.28 19.52; H164 8.52 1.43 19.29; H165 11.42 -1.41 18.16; H166 12.62 -0.59 17.20; H167 12.11 0.12 18.73; N168 12.03 3.03 17.44; C169 11.47 4.31 17.90; C170 13.16 2.64 18.01; C171 13.64 3.25 19.29; N172 13.91 1.69 17.43; C173 15.08 1.14 18.11; H174 10.97 4.81 17.07; H175 12.24 5.00 18.23; H176 10.72 4.18 18.69; H177 12.84 3.73 19.84; H178 14.10 2.48 19.92; H179 14.42 3.99 19.08; H180 14.80 0.54 18.98; H181 15.79 1.91 18.40; H182 15.59 0.46 17.42"}, {"state": "H(Me₂amd)", "formula": "C₄H₁₀N₂", "other_starts_relaxed_by_dft_lie_higher_by_eV": [0.05], "bonded_neighbours_Å": {"H1": "N2 1.00"}, "bader_charges_e": {"H1": 0.39, "N6": -1.24}}, {"state": "HF", "formula": "HF", "bonded_neighbours_Å": {"H1": "F2 0.92"}, "bader_charges_e": {"H1": 0.72, "F2": -0.72}}, {"state": "the surface without its Al atom and 3 F", "formula": "Al₅₅O₇₀F₂₅", "other_starts_relaxed_by_dft_lie_higher_by_eV": [0.55, 0.56, 0.66, 0.76, 0.76, 0.93], "bonded_neighbours_Å": {"O125": "Al143 1.69, Al119 1.81, Al106 1.92", "O127": "Al144 1.74, Al113 1.78, Al106 1.87", "O121": "Al141 1.74, Al117 1.78, Al106 1.86", "Al141": "F147 1.64, F134 1.88, O133 1.74, O121 1.74", "Al143": "O125 1.69, O120 1.70, O129 1.71", "F148": "Al144 1.64", "Al119": "O133 1.77, O125 1.81, O88 1.90, O101 1.94, O98 2.00, F136 1.81", "F136": "Al119 1.81, Al110 1.83"}, "gap_eV": {"r²SCAN+rVV10": 5.66, "HSE06-D3(BJ)": 6.65}, "dipole_e_Å": 0.97, "positions_Å": "Al119 8.04 1.61 13.92; O121 10.47 3.60 14.77; O125 9.54 1.13 14.81; O127 12.18 1.55 14.78; F136 6.96 0.37 14.67; Al141 8.96 3.99 15.53; Al143 9.84 -0.53 15.00; F148 13.44 2.67 17.14"}, {"state": "AlF(Me₂amd)₂", "formula": "AlC₈H₁₈N₄F", "bonded_neighbours_Å": {"Al1": "F2 1.68, N18 1.92, N3 1.92, N22 2.00, N7 2.00, C20 2.38, C5 2.38"}, "bader_charges_e": {"Al1": 2.56, "F2": -0.9, "N3": -1.46, "N7": -1.42, "N18": -1.46, "N22": -1.43}, "homo_lumo_gap_eV": {"r²SCAN+rVV10": 4.32, "HSE06-D3(BJ)": 4.81}, "positions_Å": "Al1 9.68 10.57 9.75; F2 9.97 11.30 11.23; N3 10.69 9.03 9.24; C4 11.84 8.58 8.50; C5 9.81 8.19 9.80; C6 9.99 6.71 9.83; N7 8.81 8.86 10.33; C8 7.77 8.26 11.13; H9 12.36 9.45 8.11; H10 12.55 8.02 9.12; H11 11.58 7.95 7.64; H12 10.09 6.33 8.81; H13 9.16 6.20 10.31; H14 10.92 6.45 10.35; H15 8.17 7.69 11.98; H16 7.14 9.04 11.53; H17 7.13 7.58 10.54; N18 8.34 11.29 8.58; C19 6.96 11.18 8.19; C20 9.21 12.12 8.00; C21 8.82 13.08 6.93; N22 10.42 11.95 8.50; C23 11.54 12.78 8.16; H24 6.49 10.40 8.78; H25 6.85 10.90 7.13; H26 6.40 12.11 8.35; H27 9.67 13.67 6.58; H28 8.05 13.76 7.29; H29 8.40 12.54 6.07; H30 11.86 12.66 7.12; H31 11.36 13.84 8.34; H32 12.39 12.49 8.80"}, {"state": "AlF₃", "formula": "AlF₃", "bonded_neighbours_Å": {"Al1": "F4 1.63, F3 1.63, F2 1.63"}, "bader_charges_e": {"Al1": 2.6, "F4": -0.87}}]}, "run_times": ["r²SCAN+rVV10 relaxation in our DFT code, with the learned potential PET-MAD choosing the steps, 36 runs (150 to 182 atoms): 51 to 569 s each on 16 vCPUs (AMD EPYC, AMD EPYC 9755, Intel Xeon, Intel Xeon 6975P-C).", "r²SCAN+rVV10 single point in our DFT code, with a search for lower electronic states, 35 runs (150 to 182 atoms): 54 to 265 s each on 16 vCPUs (AMD EPYC, AMD EPYC 9755, Intel Xeon, Intel Xeon 6975P-C).", "search for low forms with the learned potential PET-MAD and D3(BJ), 12 runs (150 to 182 atoms): 987 to 7,473 s each on 16 vCPUs (AMD EPYC, Intel Xeon).", "search for low forms with the learned potential PET-MAD and D3(BJ), 2 runs (154 atoms): 2,964 to 3,187 s each on 32 vCPUs (AMD EPYC, Intel Xeon).", "rev-vdW-DF2 single point in our DFT code, with a search for lower electronic states, 5 runs (150 to 182 atoms): 71 to 110 s each on 16 vCPUs (AMD EPYC 9755, Intel Xeon, Intel Xeon 6975P-C).", "RPBE single point in our DFT code, with a search for lower electronic states, 5 runs (150 to 182 atoms): 51 to 154 s each on 16 vCPUs (AMD EPYC, AMD EPYC 9755, Intel Xeon).", "HSE06-D3(BJ) single point in our DFT code, with a search for lower electronic states, 5 runs (150 to 182 atoms): 13 to 24 s each on one H100.", "ωB97M-V single point in our DFT code, with a search for lower electronic states, 5 runs (150 to 182 atoms): 32 to 42 s each on one H100.", "search for a molecule's low forms with the learned potential OrbMol-v2, 4 runs (2 to 32 atoms): 16 to 201 s each on 8 vCPUs (AMD EPYC).", "r²SCAN+rVV10 relaxation of a molecule in our DFT code, with the learned potential OrbMol-v2 choosing the steps, 5 runs (2 to 32 atoms): 12 to 93 s each on 16 vCPUs (AMD EPYC).", "r²SCAN+rVV10 single point of a molecule in our DFT code, with a search for lower electronic states, 4 runs (2 to 16 atoms): 29 to 47 s each on 8 vCPUs (AMD EPYC).", "rev-vdW-DF2 single point of a molecule in our DFT code, with a search for lower electronic states, 3 runs (2 to 16 atoms): 18 to 47 s each on 8 vCPUs (AMD EPYC).", "RPBE single point of a molecule in our DFT code, with a search for lower electronic states, 3 runs (2 to 16 atoms): 9 to 29 s each on 8 vCPUs (AMD EPYC).", "HSE06-D3(BJ) single point of a molecule in our DFT code, with a search for lower electronic states, 2 runs (16 to 32 atoms): 27 to 95 s each on 16 vCPUs (AMD EPYC, Intel Xeon).", "ωB97M-V single point of a molecule in our DFT code, with a search for lower electronic states, 2 runs (16 to 32 atoms): 129 to 663 s each on 16 vCPUs (AMD EPYC, Intel Xeon).", "HSE06-D3(BJ) single point of a molecule in our DFT code, with a search for lower electronic states, 2 runs (2 to 4 atoms): 19 to 20 s each on 8 vCPUs (AMD EPYC).", "ωB97M-V single point of a molecule in our DFT code, with a search for lower electronic states, 2 runs (2 to 4 atoms): 63 to 66 s each on 8 vCPUs (AMD EPYC).", "r²SCAN+rVV10 single point of a molecule in our DFT code, with a search for lower electronic states (32 atoms): 78 s on 16 vCPUs (Intel Xeon).", "rev-vdW-DF2 single point of a molecule in our DFT code, with a search for lower electronic states (32 atoms): 58 s on 16 vCPUs (Intel Xeon).", "RPBE single point of a molecule in our DFT code, with a search for lower electronic states (32 atoms): 30 s on 16 vCPUs (Intel Xeon)."]}